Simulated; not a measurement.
{"formula": "La2Cu2O2TeS", "space_group": "P4mm", "property": "effective masses", "method": {"name": "r²SCAN without spin–orbit coupling or phonons, as the bare bands' conductivity masses, averaged over each edge's carriers at 300 K", "program": "The DFT code and BoltzTraP2 26.3.1", "known_error": "In our tests against HSE06 with spin–orbit coupling, r²SCAN's mean masses were 8% off for the electrons of 12 semiconductors and 13% off for the holes of nine, which were mostly too light."}, "notes": ["A carrier's mass is the harmonic mean over directions.", "The distance to the next band is the least at one k-point, among the states within 0.1 eV of the edge.", "Spin–orbit coupling on its heavy atoms can change the masses markedly.", "The remaining notes are on the crystal's structure and ground state.", "r²SCAN puts Cu's and Ag's filled d levels too high, so such a compound's gap is typically 0.6 to 1.1 eV too narrow, and can close.", "With spin–orbit coupling a gap in r²SCAN is usually too narrow, so it needn't be nearer the real one than the gap without."], "structure": {"cell": {"a": 4.075, "c": 9.011}, "sites": [["La", "1a", 0, 0, 0], ["La", "1b", 0.5, 0.5, 0.2725], ["Cu", "2c", 0.5, 0, 0.6798], ["O", "2c", 0.5, 0, 0.1371], ["Te", "1a", 0, 0, 0.488], ["S", "1b", 0.5, 0.5, 0.8194]], "relaxed_in": "r²SCAN", "starting_structure": "a calculated one from the Open Quantum Materials Database"}, "values": {"electron_mass_mₑ": 0.64, "electron_masses_by_direction_mₑ": {"in the ab plane": 0.45, "along c": 3.7}, "electron_density_of_states_mass_mₑ": 0.83, "effective_density_of_conduction_states_at_300_K_per_cm3": 1.9e+19, "conduction_bottom_at": "Γ", "distance_to_the_next_conduction_band_eV": 0.17, "hole_mass_mₑ": 0.7, "hole_masses_by_direction_mₑ": {"in the ab plane": 0.5, "along c": 3.4}, "hole_density_of_states_mass_mₑ": 2.0, "effective_density_of_valence_states_at_300_K_per_cm3": 7.3e+19, "valence_top_at": "Γ", "distance_to_the_next_valence_band_eV": 0.0}, "ground_state": {"method": "r²SCAN", "program": "dft", "energy_above_hull_meV_per_atom": 25, "magnetic_order": "none"}, "notes_on_the_results": {"notes": ["Two bands meet at the valence top."]}, "run_times": {"this_property": ["r²SCAN single point with band energies, 3 runs (8 atoms, 64 k-points): from 8 s (bands at 1 k-point) to 27 s (bands at 132 k-points) on 4 vCPUs (AMD EPYC), summing to 51 s.", "r²SCAN single point with band energies, 4 runs (8 atoms, 64 k-points): from 12 s (bands at 248 k-points) to 14 s (bands at 320 k-points) on 16 vCPUs (AMD EPYC), summing to 51 s.", "BoltzTraP2, band interpolation and Boltzmann transport (8 atoms, 4 bands, 652 irreducible k-points): 19 s on 4 vCPUs (Intel Xeon).", "Together these used 18 vCPU-minutes."]}}